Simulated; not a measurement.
{"material": "amorphous La₄₀Ta₃₅Al₂₅ oxide", "nominal_atomic_percent": {"Al": 8.77, "La": 14.04, "O": 64.91, "Ta": 12.28}, "how_its_cells_were_made": "The learned potential PET-MAD-S 1.6 cooled 6 melts of about 103 atoms (starting temperature 4200 to 4500 K) at 92 to 98 K/ps, with its pressure corrected to DFT's, to 45% of their starting temperature, and then to 300 K in a few ps. VASP, in r²SCAN+rVV10 without spin, then relaxed each glass's atoms and volume at 0 K. Springs kept the hot anions from pairing. So fast a quench leaves more disorder than a real glass has, and the composition may really crystallise or unmix.", "cell": "Number 5 of 6. One cell's values scatter about the glass's.", "atoms_in_the_cell": {"Al": 9, "La": 14, "O": 67, "Ta": 13}, "structure": {"method": "A learned potential's quench, last relaxed in r²SCAN+rVV10 by our DFT code.", "cubic_cell_side_angstrom": 11.132, "positions_angstrom": {"Al": [[6.66, 10.61, 9.19], [4.6, 1.67, 9.23], [2.66, 8.11, 2.58], [7.41, 2.08, 0.12], [1.61, 5.88, 6.45], [0.91, 5.12, 0.79], [10.95, 7.54, 4.33], [0.6, 8.46, 6.69], [10.99, 7.86, 1.46]], "La": [[5.78, 6.82, 2.92], [7.4, 3.19, 8.12], [10.37, 0.15, 11.07], [1.76, 0.22, 7.68], [6.81, 2.37, 3.66], [0.56, 3.31, 8.82], [3.8, 5.55, 8.93], [3.4, 3.08, 6.44], [8.38, 8.15, 10.76], [2.37, 0.57, 3.88], [7.69, 8.65, 5.6], [3.13, 2.93, 0.76], [1.07, 8.23, 9.77], [10.25, 3.12, 5.44]], "O": [[5.83, 0.49, 2.59], [8.02, 10.34, 1.02], [3.55, 0.71, 6.01], [0.42, 2.32, 0.53], [9.8, 8.94, 3.76], [0.77, 6.78, 0.4], [6.3, 0.9, 5.31], [5.58, 4.87, 7.34], [4.93, 9.45, 6.13], [1.33, 7.45, 5.34], [10.48, 4.5, 1.41], [1.82, 4.47, 10.54], [5.21, 4.65, 4.47], [6.52, 8.1, 1.12], [8.98, 1.21, 4.04], [9.42, 7.07, 1.61], [9.23, 10.44, 5.91], [10.57, 9.02, 0.22], [10.39, 5.93, 3.88], [2.22, 9.26, 1.22], [10.75, 0.93, 8.83], [2.91, 2.11, 8.67], [6.78, 1.16, 9.89], [10.8, 0.29, 2.35], [5.65, 7.17, 5.38], [9.51, 4.5, 8.28], [6.24, 2.74, 1.27], [0.76, 7.01, 7.79], [7.73, 6.08, 4.07], [8.98, 1.7, 7.19], [5.37, 2.07, 7.58], [4.08, 1.11, 10.83], [6.28, 8.97, 9.8], [2.25, 4.77, 5.08], [4.64, 4.76, 1.72], [7.16, 10.58, 7.45], [10.1, 7.76, 6.04], [0.41, 2.54, 3.52], [7.95, 6.42, 6.84], [2.15, 4.63, 7.71], [3.47, 2.82, 3.61], [3.33, 6.67, 6.71], [2.32, 9.19, 6.74], [8.91, 1.8, 0.96], [3.17, 9.25, 3.91], [5.66, 6.23, 10.53], [0.54, 10.93, 5.03], [7.55, 3.71, 10.47], [2.0, 4.78, 2.15], [3.96, 7.51, 1.4], [4.81, 9.9, 0.66], [1.8, 10.59, 10.05], [4.88, 11.03, 8.63], [9.71, 7.22, 9.09], [4.84, 3.61, 10.13], [8.96, 3.6, 3.11], [11.0, 9.74, 7.76], [3.45, 6.77, 3.79], [0.87, 7.85, 2.87], [3.49, 7.81, 9.76], [8.64, 10.37, 9.4], [1.02, 2.29, 6.63], [7.62, 3.85, 5.72], [2.45, 0.81, 1.61], [11.04, 5.16, 6.39], [7.33, 5.41, 1.52], [6.73, 9.1, 3.52]], "Ta": [[9.02, 5.51, 2.7], [9.8, 6.24, 7.5], [10.1, 10.81, 4.04], [6.46, 10.05, 1.92], [6.49, 5.41, 5.78], [3.03, 10.74, 0.35], [10.42, 2.56, 2.03], [4.95, 8.01, 10.95], [9.38, 11.06, 7.73], [3.56, 8.17, 5.57], [5.33, 0.15, 6.66], [3.27, 4.73, 3.53], [6.08, 4.49, 0.38]]}}, "density": {"method": "The volume that VASP's r²SCAN+rVV10 gave after the learned potential's quench.", "known_error": "It was 4% from the measured density (root mean square) in 45 oxide glasses and dense films.", "g_per_cm3": 6.75}, "thermal_conductivity": {"method": "Calculated by the harmonic theory of Allen and Feldman, in r²SCAN+rVV10 without spin, by our plane-wave PAW DFT code. That relaxed the cell's atoms again at its volume, to 0.003 eV/Å, and found its force constants by perturbation theory, at 500 eV and Γ. They were interpolated to 4×4×4 wavevectors, with the long-ranged forces of the Born charges. A mode's diffusivity sums its couplings to the others by the heat flux, and we gave that sum's delta function a Gaussian's standard deviation of 1.1 meV, which is four spacings of the lower half of the modes. The modes have Bose–Einstein statistics, and the structure is frozen at every temperature. Anharmonicity, the long free paths of sound waves, any electrons' heat and a film's interfaces are left out.", "known_error": "It usually reads low, and it failed its check on films. For about 55 bulk oxide glasses at room temperature, it gave a median 0.8 of the measured value, and 0.65 to 1.1 for eight in ten. About a quarter of those were measured as diffusivities, which we multiplied by our own heat capacities. For 19 oxide and nitride films the median was 0.8 too, but that range was 0.5 to 1.6, and it predicted the changes between one laboratory's films no better than assuming none. In–Zn and In–Ga–Zn oxides read 0.45 to 0.75, and no oxide of Hf or Zr could be checked. Other temperatures are nearly unchecked, and the cold values can be much lower still, as Si₃N₄'s was at 100 K.", "at_300_k_w_per_m_k": 0.752, "along_x_y_and_z_at_300_k_w_per_m_k": [0.71, 0.782, 0.765], "by_temperature_w_per_m_k": {"100 K": 0.376, "150 K": 0.517, "200 K": 0.622, "250 K": 0.698, "300 K": 0.752, "400 K": 0.821, "500 K": 0.859, "600 K": 0.883}}, "dielectric_response": {"method": "Perturbation theory in r²SCAN+rVV10 by our DFT code, on a shifted 2×2×2 mesh, with the ions' part from the harmonic modes at Γ. One soft mode can dominate that part in a cell.", "known_error": "These weren't themselves checked against measurements. In 356 oxide cells both constants were a median 2% above those of a method in VASP, whose static constant erred by about 25% against measured oxides. That one was 1.6 to 1.8 times too high for five of nine films with much La or Zr, and only 0.4 to 0.6 of the four highest measured constants, those of Nb₂O₅, SrTa₂O₆, LaLuO₃ and a bismuth borate.", "electronic_dielectric_constant": 4.12, "static_dielectric_constant": 23.8, "mean_born_charges_e": {"Al": 3.08, "La": 4.26, "O": -2.41, "Ta": 5.71}}, "run_times": ["r²SCAN+rVV10 relaxation, perturbation theory with a field and Allen–Feldman sums in our DFT code (103 atoms): 463 s on 16 vCPUs (AMD EPYC)."]}